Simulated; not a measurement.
{"formula": "Cs2Sn3Sb2S10", "space_group": "P2_1/c", "property": "Bader charges", "method": {"name": "r²SCAN+rVV10, with Bader's analysis of the density", "program": "our DFT code", "known_error": "In our tests on over 100 crystals, our DFT code's and VASP's mean charges of an element differed by 0.01 e in the median, and by about 0.3 e at most, in perchlorates, where our DFT code's match a calculation with all the electrons."}, "notes": ["Sites are numbered by element in the order of the structure's list, and are given only where an element's atoms differ by 0.05 e or more.", "A Bader charge is not an oxidation state: in a salt it's usually smaller, and in an alloy it also counts how the atoms share the space.", "Our own script averages the atoms' charges, and gives any maximum of the density on a bond between two like atoms of a non-metal or metalloid to those atoms.", "The values leave out spin–orbit coupling.", "The remaining notes are on the crystal's structure and ground state.", "The gap in r²SCAN+rVV10 is typically 20 to 30% too narrow, by our tests."], "values": {"mean_charges_e": {"Cs": 0.83, "Sn": 1.65, "Sb": 1.24, "S": -0.91}, "charges_of_unlike_sites_e": {"Sn1": 1.71, "Sn2": 1.61, "S1": -0.93, "S2": -0.9, "S3": -0.91, "S4": -0.87, "S5": -0.93}, "mean_basin_volumes_Å3": {"Cs": 37.3, "Sn": 16.2, "Sb": 25.3, "S": 31.3}}, "structure": {"cell": {"a": 7.009, "b": 13.501, "c": 12.037, "beta": 120.37}, "sites": [["Cs", "4e", 0.0345, 0.1634, 0.6514], ["Sn", "2a", 0, 0, 0], ["Sn", "4e", 0.3955, 0.0514, 0.344], ["Sb", "4e", 0.4934, 0.1461, 0.0934], ["S", "4e", 0.0038, 0.0617, 0.2037], ["S", "4e", 0.0962, 0.172, 0.958], ["S", "4e", 0.4269, 0.5271, 0.6346], ["S", "4e", 0.4292, 0.805, 0.6856], ["S", "4e", 0.4285, 0.1045, 0.5538]], "relaxed_in": "r²SCAN+rVV10", "starting_structure": "a calculated one from the Materials Project"}, "ground_state": {"method": "r²SCAN+rVV10", "program": "our DFT code", "energy_above_hull_meV_per_atom": 0, "magnetic_order": "none"}, "run_times": {"this_property": ["Our DFT code, r²SCAN+rVV10 single point with Bader charges (34 atoms, 54 k-points): 43 s on 16 vCPUs (AMD EPYC)."]}}